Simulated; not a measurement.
{"formula": "ScZr2AuN", "space_group": "P4/mmm", "property": "electric field gradients and quadrupole couplings", "method": {"name": "r²SCAN", "program": "dft", "known_error": "These runs use's own PAW data, which differ from the ground state's."}, "notes": ["The gradients are for atoms at rest. Vzz is the tensor's principal value of largest size. A coupling is the size of eQVzz/h, for the isotope's tabulated quadrupole moment Q (Stone, IAEA, INDC(NDS)-0833, 2021).", "Spin–orbit coupling is left out, which can move the gradients at and beside Au. In our tests it moved some heavy elements' by next to nothing, and Bi's in Bi₂Se₃ by over half."], "caution": "Some of these results are doubtful; see the notes after them.", "values": {"sites": {"Sc": {"Vzz_1e21_V_per_m2": -6.52, "asymmetry": 0.0, "isotope": "45Sc", "quadrupole_coupling_size_MHz": 34.7, "highest_NQR_line_MHz": 7.43}, "Zr": {"Vzz_1e21_V_per_m2": -14.7, "asymmetry": 0.28, "isotope": "91Zr", "quadrupole_coupling_size_MHz": 62.6, "highest_NQR_line_MHz": 18.5}, "Au": {"Vzz_1e21_V_per_m2": -5.45, "asymmetry": 0.0, "Vzz_axis": "along c", "isotope": "197Au", "quadrupole_coupling_size_MHz": 72.1, "highest_NQR_line_MHz": 36.1}, "N": {"Vzz_1e21_V_per_m2": 0.58, "asymmetry": 0.0, "isotope": "14N", "quadrupole_coupling_size_MHz": 0.286, "highest_NQR_line_MHz": 0.214}}}, "structure": {"cell": {"a": 4.438, "c": 4.38}, "sites": [["Sc", "1a", 0, 0, 0], ["Zr", "2e", 0, 0.5, 0.5], ["Au", "1c", 0.5, 0.5, 0], ["N", "1b", 0, 0, 0.5]], "relaxed_in": "r²SCAN", "starting_structure": "a calculated one from the Alexandria database"}, "ground_state": {"method": "r²SCAN", "program": "dft", "energy_above_hull_meV_per_atom": 42, "magnetic_order": "none"}, "notes_on_the_results": {"notes": ["By Löwdin's projections in the DFT code, Au's d orbitals hold 9.51 electrons, and dxy + dx²−y² − (dxz + dyz)/2 − dz² is 0.00, with z along the axis of Vzz. These counts move charge from anions to cations, so they compare only between sites with like neighbours, and to about 0.03 electron. A positive imbalance makes Vzz more positive, but uneven p orbitals, which aren't counted, often outweigh it.", "The gradient at Au is less sure than the known error says. Those of linear gold(I) were 11 to 38% too small, and those of square-planar gold(III) up to 1.9 mm/s off, most of all where the measured one is near zero.", "At Sc, Zr and N, a coarser mesh of k-points may change the gradient by up to a quarter, or by 0.04 × 10²¹ V/m² where it is small."]}, "run_times": {"this_property": ["r²SCAN single point with electric field gradients (5 atoms, 4,394 k-points): 59 s on 4 vCPUs (Intel Xeon).", "r²SCAN single point with electric field gradients on a coarser k-mesh as a check (5 atoms, 1,960 k-points): 20 s on 4 vCPUs (Intel Xeon).", "r²SCAN single point (5 atoms, 1,008 k-points): 20 s on 4 vCPUs (Intel Xeon).", "Together these used 6.6 vCPU-minutes."]}}